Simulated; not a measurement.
{"formula": "Ti6MnRh5", "space_group": "Cmmm", "property": "orbital make-up of the electronic states", "method": {"name": "r²SCAN, with Löwdin's projections of the states", "program": "our DFT code", "known_error": "In our tests on 61 crystals, our DFT code and VASP agreed within 0.05 eV on a centre and 1 point on a share nine times in ten, but another choice of orbitals often changes a share by 10 to 60% of itself, and typically moves a centre by 0.1 eV, or by 0.3 for an early metal's d and 0.7 for a metal's p."}, "notes": ["Our DFT code projects the states on free atoms' orbitals, made orthogonal by Löwdin's method, and our own script averages over energy, so counts and shares are approximate.", "A shell's centre is the mean energy of the middle 80% of its filled states, over all its element's atoms, and its marks are the means around their 10% and 90% points. Its count includes its share of the bonds, so a formally empty shell has one too.", "Energies are from the Fermi level, and states are counted down to −12 eV, or −17 for Ti 3d. A shell may have gaps between its marks, so its centre is a mean and needn't be a level. Weight in a distant band can pull a mark far out, and the centre too.", "Densities of states are of both spins, and are converged to about 5%, except beside narrow peaks and in dips. Those at the Fermi level are averaged over about 0.1 eV, so beside a steep edge they take in its tail.", "The rest of the states lies in shells that aren't named, such as most elements' outer s, or in no orbital, as between the atoms. Most metals' empty p shells aren't projected on, so their neighbours' counts and shares take in part of that weight."], "caution": "The crystal's structure or ground state is in some doubt; see the notes after the results.", "structure": {"cell": {"a": 4.257, "b": 12.779, "c": 6.368}, "sites": [["Ti", "4k", 0, 0, 0.2396], ["Ti", "8n", 0, 0.3371, 0.2461], ["Mn", "2b", 0.5, 0, 0], ["Rh", "2c", 0.5, 0, 0.5], ["Rh", "4i", 0, 0.1679, 0], ["Rh", "4j", 0, 0.1668, 0.5]], "relaxed_in": "r²SCAN", "starting_structure": "a calculated one from the Alexandria database"}, "values": {"filled_shells": {"Ti 3d": {"electrons_per_atom": 2.8, "centre_eV": -2.79, "lower_mark_eV": -4.9, "upper_mark_eV": -0.5}, "Mn 3d": {"electrons_per_atom": 6.0, "centre_eV": -1.83, "lower_mark_eV": -3.6, "upper_mark_eV": -1.1}, "Rh 4d": {"electrons_per_atom": 8.3, "centre_eV": -3.75, "lower_mark_eV": -5.1, "upper_mark_eV": -2.0}}, "states_at_the_fermi_level_per_eV_per_atom": 0.99, "mean_states_per_eV_per_atom_in_ranges_from_the_fermi_level": {"−1.5 to 0 eV": 0.54, "−0.3 to 0 eV": 0.68, "0 to 0.3 eV": 1.43, "0 to 1.5 eV": 1.71}, "shares_at_the_fermi_level_percent": {"Ti 3d": 56, "Rh 4d": 29, "Mn 3d": 5, "the rest": 9}, "states_at_the_fermi_level_per_eV_per_atom_of_its_element": {"Ti 3d": 1.11, "Mn 3d": 0.62, "Rh 4d": 0.69}}, "ground_state": {"method": "r²SCAN", "program": "our DFT code", "energy_above_hull_meV_per_atom": 38, "magnetic_order": "ferromagnetic", "kind_of_order_is_decided_in_this_method": false}, "notes_on_the_results": {"notes": ["Within 1.5 eV of the Fermi level the density of states, per eV and atom and averaged over about 0.1 eV, is highest (2.00) at +1.15 eV. Within 1.5 eV of the Fermi level it is lowest (0.29) at −0.65 eV.", "The remaining notes are on the crystal's structure and ground state.", "The magnetic order is undecided, since the lowest states are too close to rank with confidence. DFT often gives a metal weak moments that the real one lacks, so this one's may not be real."]}, "run_times": {"this_property": ["Our DFT code, r²SCAN single point with density of states, 2 runs (12 atoms, 2,816-point k-mesh for the density of states, spin-polarised): 2.3 min (486 k-points) and 4.3 min (1,521 k-points) on 16 vCPUs (AMD EPYC)."]}}